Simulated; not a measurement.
{"formula": "Ca2ScInO5", "space_group": "Cmc2_1", "property": "phonon spectrum", "method": {"name": "harmonic phonons by finite displacements in r²SCAN", "program": "Our DFT code for the forces and phonopy 4.13 for the interpolation, with our own scripts for the force constants and sums", "known_error": "In our tests of r²SCAN, 11 of 136 crystals with a measured structure had an imaginary mode, and in 7 crystals whose lowest mode was at 20i to 73i cm⁻¹, VASP's lay within 9 cm⁻¹ of it."}, "notes": ["The force constants are from frozen waves at 6 distinct wavevectors, on a superlattice that is at least 6 Å across.", "The LO–TO splitting is from Born charges and ε∞ found by perturbation theory in our DFT code with r²SCAN.", "The optical frequencies at Γ are without the shift of the longitudinal modes.", "The zone's boundary is listed only where a wave doubles the cell.", "The dispersion's lines are in the reciprocal axes of the conventional cell, and run from Γ up to the wave that doubles the primitive cell. A point with * is interpolated, which is least sure for the lowest branches, and can make a real mode imaginary. At ζ = 0 the longitudinal modes have their shift for that direction. On a superlattice under 10 Å across, a low mode with * can be off by half or more, as one was in our test of HfVGe.", "A negative frequency is an imaginary one.", "Wavevectors q are in the reciprocal axes of the conventional cell. After ≡ comes the shortest equivalent one.", "The remaining notes are on the crystal's structure and ground state.", "The gap in r²SCAN is typically 20 to 30% too narrow, by our tests."], "caution": "Some of these results are doubtful; see the notes after them.", "values": {"has_imaginary_modes": true, "most_imaginary_frequency_cm-1": -63, "most_imaginary_at": "q = (1, 0, 0) ≡ (0, 1, 0)", "highest_frequency_cm-1": 728, "optical_frequencies_at_gamma_cm-1": [44, 56, 78, 91, 111, 112, 129, 142, 143, 153, 180, 186, 198, 201, 218, 224, 225, 228, 237, 257, 267, 276, 277, 278, 295, 296, 303, 303, 309, 317, 319, 336, 354, 355, 355, 362, 378, 432, 435, 458, 461, 472, 496, 503, 536, 565, 566, 566, 650, 661, 668], "highest_longitudinal_frequency_at_gamma_cm-1": 728, "frequencies_at_zone_boundary_cm-1": {"q = (1, 0, 0) ≡ (0, 1, 0)": [-63, 60, 69, 82, 95, 98, 107, 111, 123, 124, 152, 156, 175, 182, 198, 201, 210, 217, 222, 222, 229, 230, 251, 254, 260, 271, 274, 275, 296, 298, 310, 312, 320, 336, 336, 353, 354, 362, 368, 390, 397, 462, 479, 483, 486, 510, 546, 564, 566, 566, 568, 624, 701, 725], "q = (0, 0, 1/2)": [29, 29, 41, 41, 75, 75, 100, 100, 112, 112, 137, 137, 173, 173, 188, 188, 213, 213, 224, 224, 237, 237, 267, 267, 276, 276, 292, 292, 302, 302, 307, 307, 320, 320, 352, 352, 358, 358, 398, 398, 431, 431, 464, 464, 494, 494, 529, 529, 566, 566, 650, 650, 665, 665], "q = (1, 0, 1/2) ≡ (0, 1, 1/2)": [69, 69, 73, 73, 98, 98, 102, 102, 118, 118, 133, 133, 191, 191, 195, 195, 208, 208, 227, 227, 230, 230, 261, 261, 265, 265, 272, 272, 292, 292, 303, 303, 339, 339, 351, 351, 358, 358, 372, 372, 426, 426, 482, 482, 492, 492, 554, 554, 566, 566, 606, 606, 711, 711], "q = (1/2, 1/2, 0)": [107, 112, 131, 133, 142, 153, 160, 160, 169, 177, 183, 196, 208, 209, 221, 227, 234, 240, 248, 253, 258, 264, 268, 276, 296, 300, 307, 311, 327, 330, 337, 342, 344, 349, 356, 367, 374, 374, 400, 409, 429, 435, 438, 445, 485, 489, 508, 516, 527, 532, 575, 579, 671, 674], "q = (1/2, 1/2, 1/2)": [111, 111, 132, 132, 147, 147, 165, 165, 170, 170, 187, 187, 209, 209, 230, 230, 233, 233, 251, 251, 258, 258, 273, 273, 292, 292, 306, 306, 333, 333, 344, 344, 347, 347, 362, 362, 377, 377, 398, 398, 427, 427, 446, 446, 489, 489, 511, 511, 529, 529, 577, 577, 673, 673]}, "dispersion_cm-1": {"(ζ, 0, 0)": {"ζ = 0": [0, 0, 0, 44, 56, 78, 91, 111, 113, 132, 142, 143, 153, 180, 186, 201, 202, 219, 223, 225, 228, 237, 257, 267, 276, 278, 295, 296, 303, 303, 308, 317, 319, 324, 336, 355, 355, 362, 378, 432, 435, 458, 459, 461, 472, 496, 503, 536, 565, 566, 650, 661, 663, 668], "ζ = 1/2*": [106, 113, 126, 136, 153, 155, 158, 161, 164, 175, 183, 184, 209, 209, 224, 231, 233, 243, 250, 251, 258, 260, 278, 279, 285, 298, 308, 310, 327, 330, 332, 344, 347, 356, 358, 365, 369, 372, 402, 407, 431, 435, 437, 445, 485, 489, 508, 517, 527, 532, 575, 578, 671, 674], "ζ = 1": [-63, 60, 69, 82, 95, 98, 107, 111, 123, 124, 152, 156, 175, 182, 198, 201, 210, 217, 222, 222, 229, 230, 251, 254, 260, 271, 274, 275, 296, 298, 310, 312, 320, 336, 336, 353, 354, 362, 368, 390, 397, 462, 479, 483, 486, 510, 546, 564, 566, 566, 568, 624, 701, 725]}, "(0, ζ, 0)": {"ζ = 0": [0, 0, 0, 44, 56, 78, 91, 111, 114, 129, 142, 143, 157, 180, 187, 198, 201, 218, 223, 225, 228, 237, 257, 267, 276, 277, 278, 296, 303, 303, 309, 312, 319, 336, 345, 354, 355, 362, 369, 419, 432, 458, 461, 472, 481, 503, 533, 563, 565, 566, 566, 653, 661, 728], "ζ = 1/2*": [-31, 44, 48, 64, 91, 96, 96, 104, 109, 123, 134, 151, 181, 183, 186, 200, 200, 208, 220, 229, 230, 239, 243, 268, 273, 276, 280, 294, 296, 298, 310, 310, 327, 328, 338, 353, 354, 362, 369, 395, 425, 453, 472, 479, 488, 505, 539, 561, 566, 566, 569, 634, 686, 727], "ζ = 1": [-63, 60, 69, 82, 95, 98, 107, 111, 123, 124, 152, 156, 175, 182, 198, 201, 210, 217, 222, 222, 229, 230, 251, 254, 260, 271, 274, 275, 296, 298, 310, 312, 320, 336, 336, 353, 354, 362, 368, 390, 397, 462, 479, 483, 486, 510, 546, 564, 566, 566, 568, 624, 701, 725]}, "(0, 0, ζ)": {"ζ = 0": [0, 0, 0, 44, 60, 82, 91, 111, 113, 129, 142, 143, 153, 180, 186, 198, 201, 218, 225, 225, 228, 251, 258, 267, 276, 277, 295, 295, 296, 303, 305, 309, 317, 325, 354, 355, 355, 362, 378, 416, 432, 435, 458, 462, 496, 496, 518, 536, 566, 566, 650, 650, 663, 668], "ζ = 1/4*": [15, 21, 32, 40, 70, 80, 94, 100, 107, 132, 141, 141, 153, 182, 184, 195, 206, 220, 221, 227, 227, 247, 261, 269, 276, 277, 293, 294, 297, 305, 306, 307, 318, 324, 353, 354, 355, 361, 384, 411, 430, 434, 460, 464, 495, 495, 522, 534, 566, 566, 650, 650, 664, 667], "ζ = 1/2": [29, 29, 41, 41, 75, 75, 100, 100, 112, 112, 137, 137, 173, 173, 188, 188, 213, 213, 224, 224, 237, 237, 267, 267, 276, 276, 292, 292, 302, 302, 307, 307, 320, 320, 352, 352, 358, 358, 398, 398, 431, 431, 464, 464, 494, 494, 529, 529, 566, 566, 650, 650, 665, 665]}}, "density_of_states": {"bin_width_cm-1": 40, "percent_of_modes": [0, 2, 6, 8, 8, 11, 10, 10, 10, 7, 4, 6, 5, 3, 3, 2, 2, 2, 0], "percent_imaginary": 0.1}, "mean_frequency_cm-1": null, "zero_point_energy_meV_per_atom": null, "vibrational_entropy_J_per_K_mol_atoms": null, "isochoric_heat_capacity_J_per_K_mol_atoms": null}, "structure": {"cell": {"a": 3.357, "b": 13.071, "c": 11.051}, "sites": [["Ca", "4a", 0, 0.0868, 0], ["Ca", "4a", 0, 0.1494, 0.4036], ["Sc", "4a", 0, 0.4632, 0.2192], ["In", "4a", 0, 0.2352, 0.6558], ["O", "4a", 0, 0.0686, 0.6255], ["O", "4a", 0, 0.2647, 0.0158], ["O", "4a", 0, 0.2973, 0.2769], ["O", "4a", 0, 0.3941, 0.6491], ["O", "4a", 0, 0.4888, 0.8898]], "relaxed_in": "r²SCAN", "starting_structure": "a calculated one from the Alexandria database"}, "ground_state": {"method": "r²SCAN", "program": "our DFT code", "energy_above_hull_meV_per_atom": 105, "magnetic_order": "none"}, "notes_on_the_results": {"notes": ["There are imaginary modes at 1 of the 6 wavevectors that were calculated. The lowest calculated mode is 63i cm⁻¹ at the zone-boundary point q = (1, 0, 0) ≡ (0, 1, 0). It has 40% of its kinetic energy on O, 32% on Ca, 17% on Sc and 10% on In, and moves the atoms mostly along c. O moves furthest. So the crystal would distort at 0 K, unless zero-point motion prevents it. Heat can make such a structure stable, which harmonic phonons can't show.", "The sums over the modes don't count as values, since they need every mode to be real. With every imaginary mode, which is 0.1% of all, taken as a real one of the same size, the sums over the zone give a mean frequency of 317 cm⁻¹, a zero-point energy of 58.9 meV per atom, and at 298 K an entropy of 20.6 and a heat capacity of 20.2 J/(K·mol of atoms)."]}, "run_times": {"this_property": ["Our DFT code, r²SCAN single point (18 atoms, 80 k-points): 36 s on 4 vCPUs (Intel Xeon).", "Our DFT code, r²SCAN single point, 144 runs: from 5 s (18 atoms, 80 k-points) to 50 s (36 atoms, 40 k-points) on 16 vCPUs, summing to 42 min.", "Our DFT code, r²SCAN DFPT permittivity and Born charges with their ground state (18 atoms, 48 k-points, further k-points of its own for the field's response): 12 s on 16 vCPUs (AMD EPYC).", "phonopy, phonon spectrum and thermal properties from given force constants (18 atoms): 11 s on 4 vCPUs (Intel Xeon).", "phonopy, phonon density of states from given force constants (18 atoms): 5 s on 4 vCPUs (Intel Xeon).", "phonopy, phonon dispersion from given force constants (18 atoms): 2 s on 4 vCPUs (Intel Xeon).", "Together these used 11 vCPU-hours."]}}